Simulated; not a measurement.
{"formula": "BaZnIn2Sn", "space_group": "I4mm", "property": "electron–phonon coupling and superconductivity", "method": {"name": "Harmonic phonons and their coupling to the electrons by linear response in r²SCAN, without spin–orbit coupling, and then the isotropic Eliashberg equations, with an assumed μ* of 0.13, the conventional value (arXiv:cond-mat/9604124), which we take at the phonons' root mean square energy", "program": "dft", "known_error": "In our tests on 39 superconductors it gave 0.3 to 5.5 times the measured transition temperature, and typically 1.3 times, on 20 its λ was typically 1.5 times the value inferred from experiment, and a few metals that hardly superconduct, or don't, got transitions of up to 12 K."}, "notes": ["The mesh of phonons stands for a supercell 12 Å wide. The electrons' smearing of 0.4 eV, with which the phonons were calculated, can hide a weak charge-density wave. For the sums over the Fermi surface, the phonons and their coupling were interpolated onto a much denser mesh.", "A transition temperature of zero means that none was found down to 0.1 K."], "caution": "Some of these results are doubtful; see the notes after them.", "values": {"electron_phonon_coupling_lambda": 0.3, "lambda_by_the_element_that_moves": {"Ba": 0.06, "Zn": 0.05, "In": 0.13, "Sn": 0.07}, "three_lowest_branches_share_of_lambda_percent": 33, "most_strongly_coupled_share_of_the_zone_that_gives_half_of_lambda_percent": 27, "superconducting_temperature_K": 0.0, "superconducting_temperature_at_other_mu_star_K": {"0.10": 0, "0.16": 0}, "superconducting_temperature_anisotropic_K": 0.0, "sommerfeld_coefficient_with_phonon_enhancement_mJ_per_K2_per_mol_of_formula_units": 3.2, "states_of_both_spins_at_fermi_level_per_eV_per_atom": 0.21, "plasma_energy_eV": 3.4, "root_mean_square_fermi_speed_1e6_m_per_s": 0.76, "coupling_weighted_logarithmic_mean_phonon_energy_meV": 8.9, "coupling_weighted_root_mean_square_phonon_energy_meV": 11, "lambda_times_mean_square_phonon_energy_meV2": 37, "phonon_energy_below_which_half_of_lambda_lies_meV": 8.9, "highest_phonon_energy_meV": 22}, "structure": {"cell": {"a": 4.89, "c": 11.639}, "sites": [["Ba", "2a", 0, 0, 0], ["Zn", "2a", 0, 0, 0.3719], ["In", "4b", 0, 0.5, 0.2579], ["Sn", "2a", 0, 0, 0.6034]], "relaxed_in": "r²SCAN", "starting_structure": "a guess, made by putting other elements into another crystal's structure, and relaxing or resizing it with learned potentials"}, "ground_state": {"method": "r²SCAN", "program": "dft", "energy_above_hull_meV_per_atom": 7, "magnetic_order": "none"}, "notes_on_the_results": {"notes": ["With an eighth of the points on the mesh for the Fermi surface, λ comes out within 1%. The full mesh's density of states is within 3% of the converged one. The phonons' own mesh wasn't refined. The phonons were calculated directly at none of the wavevectors that would double the primitive cell, so an instability there could be missed."]}, "run_times": {"this_property": ["r²SCAN single point, 2 runs (5 atoms): 8 s (75 k-points) and 21 s (600 k-points) on 4 vCPUs (Intel Xeon).", "r²SCAN relaxation (5 atoms, 256 k-points, 2 steps): 14 s on 4 vCPUs (Intel Xeon).", "r²SCAN DFPT electron–phonon coupling with its ground state, Boltzmann resistivity and Eliashberg equations (5 atoms, 243 k-points, 9-point q-mesh, 9,000-point fine k- and q-mesh): 41 min on 16 vCPUs (Intel Xeon).", "Together these used 11 vCPU-hours."]}}